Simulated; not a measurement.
{"formula": "PdAu6Zn", "space_group": "I4/mmm", "property": "relaxed structure and formation energy", "method": {"name": "r²SCAN", "program": "dft", "known_error": "On alloys and other crystals with few anions or none in our tests, it missed measured formation enthalpies by 0.05 eV per atom and volumes by 1.5% on average. Its competing phases and elements may have used any of our builds. Put on one zero, their energies agreed within 0.13 meV per atom in nine of ten, but about one magnetic run in fifty ended in another state."}, "notes": ["A learned potential took the relaxation's first steps, and DFT finished it. No distortion of lower symmetry was looked for, except any that an order of spins or orbitals brings, so the crystal may be unstable against one.", "The values with spin–orbit coupling rest on a further run, with no atom moved. All the others leave it out.", "The hull is built from a list of measured and predicted phases of these elements, in the same method. Most of those were relaxed by a learned potential and then loosely by DFT, which in a few left the potential's cell as it was.", "In our tests the cohesive energies of 22 transition metals missed by 0.4 eV per atom on average, and a compound carries its elements' errors in proportion.", "The states at the Fermi level are averaged over about 0.1 eV.", "A label such as Au1 counts that element's sites, in the structure's order.", "The formation energy is relative to fcc Pd (ferromagnetic in r²SCAN, unlike the real metal; the moments lower that metal by about 10 meV per Pd atom), fcc Au and hcp Zn.", "Our list of phases has no other structure of this formula, so none was compared."], "structure": {"cell": {"a": 4.01, "c": 16.669}, "sites": [["Pd", "2a", 0, 0, 0], ["Au", "4e", 0, 0, 0.2463], ["Au", "8g", 0, 0.5, 0.1185], ["Zn", "2b", 0, 0, 0.5]], "relaxed_in": "r²SCAN", "before_relaxation": {"source": "a calculated one from the Alexandria database", "space_group": "I4/mmm", "cell": {"a": 4.072, "c": 16.677}, "sites": [["Pd", "2a", 0, 0, 0], ["Au", "4e", 0, 0, 0.247], ["Au", "8g", 0, 0.5, 0.1191], ["Zn", "2b", 0, 0, 0.5]]}}, "values": {"formation_energy_eV_per_atom": -0.132, "energy_above_hull_meV_per_atom": 24, "cohesive_energy_eV_per_atom": 3.4, "band_gap_eV": 0.0, "states_at_fermi_level_per_eV_per_atom": 0.31, "unenhanced_sommerfeld_coefficient_mJ_per_K2_per_mol_of_atoms": 0.74, "density_g_per_cm3": 16.77, "volume_Å3_per_atom": 16.75, "magnetic_order": "none", "formation_energy_with_spin_orbit_eV_per_atom": -0.136, "band_gap_with_spin_orbit_eV": 0.0, "states_at_fermi_level_with_spin_orbit_per_eV_per_atom": 0.33, "dimensions_of_bonding": 3, "is_polar": false, "nearest_neighbours_Å": {"Au–Zn": 2.82, "Pd–Au": 2.82, "Au–Au": 2.84}, "neighbours": {"Pd": "8 Au at 2.82 Å and 4 Zn at 2.84 Å [cuboctahedron]", "Au1": "12 Au (4 at 2.84, 4 at 2.92 and 4 at 3.02 Å) [cuboctahedron]", "Au2": "2 Pd at 2.82 Å, 2 Zn at 2.82 Å and 8 Au (4 at 2.84, 2 at 2.92 and 2 at 3.02 Å) [cuboctahedron]", "Zn": "8 Au at 2.82 Å and 4 Pd at 2.84 Å [cuboctahedron]"}, "lowest_mixture_of_other_formulas": [{"formula": "PdAu2Zn", "space_group": "P4/mmm", "share_of_atoms": 0.5, "formation_energy_eV_per_atom": -0.312, "structure_is_from": "Alexandria"}, {"formula": "Au", "share_of_atoms": 0.5}], "energy_above_that_mixture_meV_per_atom": 24}, "notes_on_the_results": {"notes": ["No lower state came from starting with parallel or opposed spins."]}, "run_times": {"relaxation_and_ground_state": ["The learned potential PET-MAD, first guess at the structure, which DFT may not use (8 atoms): 9 s on 4 vCPUs (AMD EPYC).", "r²SCAN single point, 8 runs: from 7 s (8 atoms, 243 k-points, light settings) to 34 s (16 atoms, 144 k-points, spin-polarised, light settings) on 4 vCPUs (AMD EPYC), summing to 1.7 min.", "r²SCAN single point, 2 runs (16 atoms, 144 k-points, spin-polarised, light settings): 13 to 16 s each on 16 vCPUs (AMD EPYC).", "r²SCAN relaxation, 2 runs (8 atoms): 11 s (400 k-points, 7 steps) and 15 s (675 k-points, 6 steps) on 16 vCPUs (AMD EPYC).", "r²SCAN single point with band energies (8 atoms, 400 k-points, bands at 157 k-points): 22 s on 4 vCPUs (AMD EPYC).", "r²SCAN single point with density of states (8 atoms, 147 k-points, 1,176-point k-mesh for the density of states): 12 s on 4 vCPUs (AMD EPYC).", "r²SCAN+SOC single point with density of states (8 atoms, 147 k-points, 1,176-point k-mesh for the density of states): 22 s on 16 vCPUs (AMD EPYC).", "Together these used 30 vCPU-minutes."]}}